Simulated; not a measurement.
{"formula": "Cu3(SeO3)2F2", "space_group": "C2/m", "property": "a calculation that gave no result", "of": {"calculation": "magnetocrystalline anisotropy", "settings": {"functional": "r2SCAN", "self-consistent": false}}, "method": {"name": "magnetocrystalline anisotropy, for the crystal as relaxed in r²SCAN+U+rVV10 (U = 3 eV on Cu)", "program": "dft"}, "notes": ["The remaining notes are on the crystal's structure and ground state.", "In our tests on ten oxides and oxychlorides of divalent Cu, the gap in r²SCAN with a U missed measured ones by 0.4 eV on average, and was from 1.0 too narrow to 0.4 too wide.", "r²SCAN+U+rVV10 can choose the wrong magnetic order, or give one to a crystal that really has none."], "structure": {"cell": {"a": 8.704, "b": 6.206, "c": 6.666, "beta": 109.49}, "sites": [["Cu", "2a", 0, 0, 0], ["Cu", "4i", 0.4642, 0, 0.2454], ["Se", "4i", 0.1574, 0, 0.6955], ["O", "4i", 0.3502, 0, 0.8576], ["O", "8j", 0.0679, 0.1913, 0.8139], ["F", "4i", 0.3233, 0, 0.4034]], "relaxed_in": "r²SCAN+U+rVV10 (U = 3 eV on Cu)", "starting_structure": "a calculated one, made by putting other elements into a structure from the Materials Project or the Crystallography Open Database and relaxing it with the learned potential PET-OMat"}, "ground_state": {"method": "r²SCAN+U+rVV10", "program": "dft", "energy_above_hull_meV_per_atom": 68, "magnetic_order": "antiferromagnetic"}, "notes_on_the_results": {"notes": ["The anisotropy is not settled, since second variation couldn't be solved, and self-consistent runs alone aren't made for an order of so low a symmetry. The finest k-mesh has 30 points, with a smearing of 0.05 eV."]}, "run_times": {"this_calculation": ["r²SCAN single point with force-theorem magnetic anisotropy, stopped by an error (26 atoms, 30 k-points, spin-polarised): 45 s on 16 vCPUs (AMD EPYC).", "r²SCAN single point (26 atoms, 30 k-points, spin-polarised): 16 s on 16 vCPUs (AMD EPYC).", "pymatgen, Ewald sums of magnetic dipoles: 1 s on 4 vCPUs (AMD EPYC).", "Together these used 16 vCPU-minutes."]}}